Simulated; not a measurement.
{"material": "P6/mmm LaCu₂(10-11) on P6₃/mmc Ru(10-10)", "family": "joints between two conductors", "design": {"substrate": "Ru", "film": "LaCu2", "fit": 1}, "method": "One abrupt interface between two stoichiometric slabs in vacuum, at 0 K, with the film strained to the substrate. Indices are on the axes of each space group's standard setting. Each crystal was relaxed beforehand in r²SCAN+rVV10 in VASP. The learned potential PET-MAD ranked its faces and endings, and with D3 chose the arrangement, and but for magnetic metals and some other magnets set the film's thinning and inner displacements and each slab's far face, which DFT holds as they are. r²SCAN+rVV10 in our DFT code (PAW, 480 eV, dipole correction) relaxed up to 6 Å on each side of the interface, and the same atoms of each slab alone, for up to three pairs of endings. The values are those of the pair with the highest work of separation less the cost of its two cuts, which is the potential's less what the bare slabs gain in DFT.", "check_against_measurements": {"summary": "The works were compared with published values for 30 pairs. The 6 pairs of solid elements, whose values rest on estimated surface energies, were 0.27 J/m² off (root mean square), but the 24 of a metal on a carbide, nitride or boride, mostly measured as liquid drops and then raised by 28% (the median by which the solid metals' calculated surface energies exceed their liquids' measured surface tensions), were 1.3 J/m² too high on average, and their differences hardly beat predicting none (1.15 against 1.26 J/m²). The work functions of 41 faces, nearly all of elements, were 0.31 eV off, and 0.11 eV too low on average. Works between other compounds, and the distance, are unchecked. About a fifth of the library was added after this comparison: most of its magnets, ordered alloys and semimetals, every crystal of over 24 atoms, and those with Pr, Nd or a noble gas.", "properties": {"work of separation": {"bar": "missed, with an error in a change of 1.18 J/m², against a bar of 0.45 and 1.44 for predicting no change", "least_change_taken_as_resolved": "1.45 J/m²"}, "contact potential": {"bar": "missed, with an error in a change of 0.41 eV, against a bar of 0.30 and 0.82 for predicting no change", "least_change_taken_as_resolved": "0.45 eV"}}}, "warnings": ["Nothing tests how far the two crystals would react in time, or whether this interface could be grown. Other faces, endings or oxygen contents can give very different values."], "substrate": {"formula": "Ru", "space_group": "P6_3/mmc", "lattice_lengths_A": [2.699, 2.699, 4.267], "face": "(10-10)", "cells_in_the_ending": 1, "outer_planes_before_relaxing": "Ru, Ru at 0.8 Å, Ru at 2.3 Å", "bare_work_function_eV": 4.87}, "film": {"formula": "LaCu2", "space_group": "P6/mmm", "lattice_lengths_A": [4.283, 4.283, 3.848], "face": "(10-11)", "cells_in_the_ending": 1, "outer_planes_before_relaxing": "Cu, La at 0.4 Å, Cu at 0.9 Å, Cu at 2.7 Å", "on_the_relaxed_bare_face": "each element's outermost atom lies at a depth of 0.0 Å for Cu and 0.3 Å for La", "note": "The lattice lengths are the unstrained crystal's, and the bare levels the strained film's.", "bare_work_function_eV": 3.24}, "fit": "2 cells of LaCu₂(10-11) on 4 of Ru(10-10), with [1-210] along [0001], in 46.1 Å² and 70 atoms; the film is strained by +1.0% and −0.4% in the plane and −0.2% along its normal", "values": {"work_of_separation_J_per_m2": 3.68, "shortest_distance_across_A": 2.45, "contact_potential_eV": -1.63}, "standard_errors": {}, "definitions": {"work_of_separation_J_per_m2": "The energy to part the interface into two relaxed slabs, with the film still strained.", "shortest_distance_across_A": "The shortest distance between an atom of the substrate and one of the film.", "contact_potential_eV": "The film's work function less the substrate's, on the bare faces that join."}, "search": ["the learned potential PET-MAD, with D3's dispersion, relaxed 32 placings, and has a work of separation of 3.74 J/m² for this one", "Ru ends, before relaxing and in one cell of its face, in Ru, Ru at 0.8 Å, Ru at 2.3 Å", "LaCu₂ ends, before relaxing and in one cell of its face, in Cu, La at 0.4 Å, Cu at 0.9 Å, Cu at 2.7 Å"], "other_endings": [], "bonding": "shortest distance across 2.45 Å (Cu–Ru, the film's atom first); contacts within 1.17 times their covalent radii and 0.7 Å of both atoms' shortest: Cu–Ru 26.0 per nm² at 2.45–3.06 Å, La–Ru 6.5 per nm² at 2.80–2.87 Å", "structure": {"cell_A": [[0.0, 4.267, 0.0], [-10.797, 0.0, 0.0], [0.0, 0.0, 35.84]], "symbols": "Ru Ru Ru Ru Ru Ru Ru Ru Ru Ru Ru Ru Ru Ru Ru Ru Ru Ru Ru Ru Ru Ru Ru Ru Ru Ru Ru Ru Ru Ru Ru Ru Ru Ru Ru Ru Ru Ru Ru Ru Cu La Cu Cu La Cu Cu La Cu Cu La Cu Cu La Cu Cu La Cu Cu La Cu Cu La Cu Cu La Cu Cu La Cu", "substrate_atoms": 40, "positions_from_the_learned_potential_A": [[-5.4, 3.2, 6.54], [-6.75, 1.06, 7.21], [-6.75, 3.2, 8.73], [-8.1, 1.06, 9.5], [-5.4, 3.2, 11.08], [-6.76, 1.07, 11.85], [-6.75, 3.2, 13.39], [-8.1, 1.07, 14.17], [-5.39, 3.2, 15.64], [-6.71, 1.06, 16.41], [-2.7, 3.2, 6.54], [-4.05, 1.06, 7.21], [-4.05, 3.2, 8.73], [-5.4, 1.06, 9.5], [-2.7, 3.2, 11.08], [-4.04, 1.07, 11.83], [-4.05, 3.2, 13.37], [-5.39, 1.07, 14.14], [-2.75, 3.2, 15.64], [-4.05, 1.07, 16.46], [-10.8, 3.2, 6.54], [-1.35, 1.06, 7.21], [-1.35, 3.2, 8.73], [-2.7, 1.06, 9.5], [-0.0, 3.2, 11.08], [-1.34, 1.07, 11.86], [-1.33, 3.2, 13.45], [-2.7, 1.07, 14.15], [-0.0, 3.2, 15.82], [-1.45, 1.07, 16.51], [-8.1, 3.2, 6.54], [-9.45, 1.06, 7.21], [-9.45, 3.2, 8.73], [-0.0, 1.06, 9.5], [-8.1, 3.2, 11.08], [-9.46, 1.07, 11.86], [-9.46, 3.2, 13.46], [-10.79, 1.07, 14.25], [-8.06, 3.2, 15.7], [-9.37, 1.06, 16.51], [-8.33, 3.21, 29.3], [-10.53, 1.07, 29.14], [-7.38, 1.07, 28.66], [-5.45, 1.08, 27.05], [-7.74, 3.21, 26.45], [-9.97, 1.08, 26.12], [-8.24, 1.08, 24.32], [-10.51, 3.21, 23.88], [-7.37, 3.21, 23.43], [-5.55, 3.21, 21.7], [-7.78, 1.08, 21.36], [-9.93, 3.22, 20.8], [-8.85, 3.2, 18.16], [-0.07, 1.07, 18.9], [-7.78, 1.07, 18.6], [-2.93, 1.07, 29.3], [-5.13, 3.21, 29.14], [-1.98, 3.21, 28.66], [-0.05, 3.21, 27.05], [-2.34, 1.07, 26.45], [-4.58, 3.21, 26.12], [-2.84, 3.21, 24.32], [-5.11, 1.08, 23.88], [-1.98, 1.08, 23.43], [-0.11, 1.08, 21.8], [-2.49, 3.2, 21.24], [-4.67, 1.07, 20.76], [-3.08, 1.07, 18.85], [-5.44, 3.2, 18.52], [-2.12, 3.2, 18.03]], "relaxed_positions_A": [[-5.4, 3.2, 6.54], [-6.75, 1.06, 7.21], [-6.75, 3.2, 8.73], [-8.1, 1.06, 9.5], [-5.4, 3.2, 11.08], [-6.76, 1.07, 11.84], [-6.76, 3.2, 13.41], [-8.1, 1.07, 14.16], [-5.4, 3.2, 15.68], [-6.73, 1.07, 16.42], [-2.7, 3.2, 6.54], [-4.05, 1.06, 7.21], [-4.05, 3.2, 8.73], [-5.4, 1.06, 9.5], [-2.7, 3.2, 11.08], [-4.05, 1.07, 11.83], [-4.05, 3.2, 13.39], [-5.4, 1.07, 14.15], [-2.74, 3.2, 15.64], [-4.05, 1.07, 16.45], [-10.8, 3.2, 6.54], [-1.35, 1.06, 7.21], [-1.35, 3.2, 8.73], [-2.7, 1.06, 9.5], [-0.0, 3.2, 11.08], [-1.34, 1.07, 11.85], [-1.34, 3.2, 13.45], [-2.7, 1.07, 14.14], [-0.0, 3.2, 15.81], [-1.42, 1.07, 16.5], [-8.1, 3.2, 6.54], [-9.45, 1.06, 7.21], [-9.45, 3.2, 8.73], [-0.0, 1.06, 9.5], [-8.1, 3.2, 11.08], [-9.45, 1.07, 11.85], [-9.46, 3.2, 13.46], [-10.8, 1.07, 14.22], [-8.08, 3.2, 15.68], [-9.41, 1.07, 16.5], [-8.25, 3.2, 29.4], [-10.45, 1.07, 29.24], [-7.3, 1.06, 28.77], [-5.37, 1.07, 27.15], [-7.65, 3.2, 26.55], [-9.89, 1.07, 26.23], [-8.16, 1.07, 24.42], [-10.42, 3.21, 23.98], [-7.29, 3.21, 23.54], [-5.51, 3.21, 21.78], [-7.74, 1.07, 21.39], [-9.89, 3.21, 20.89], [-8.86, 3.2, 18.13], [-0.09, 1.07, 18.96], [-7.83, 1.07, 18.6], [-2.85, 1.06, 29.4], [-5.05, 3.2, 29.24], [-1.9, 3.2, 28.77], [0.03, 3.2, 27.15], [-2.25, 1.07, 26.55], [-4.49, 3.2, 26.23], [-2.76, 3.21, 24.42], [-5.02, 1.07, 23.98], [-1.89, 1.07, 23.54], [-0.06, 1.07, 21.88], [-2.45, 3.2, 21.28], [-4.61, 1.07, 20.82], [-3.07, 1.07, 18.84], [-5.41, 3.2, 18.55], [-2.13, 3.2, 18.01]], "largest_force_eV_per_A": 0.027}, "run_times": ["structure search with the learned potential PET-MAD and D3 (70 atoms): 80 s on 16 vCPUs (AMD EPYC).", "r²SCAN+rVV10 relaxation of a slab in our DFT code, 3 runs (30 to 70 atoms): 33 to 193 s each on 16 vCPUs (AMD EPYC, Intel Xeon).", "r²SCAN+rVV10 single point of a slab in our DFT code, 3 runs (30 to 70 atoms): 21 to 354 s each on 16 vCPUs (AMD EPYC, Intel Xeon)."]}